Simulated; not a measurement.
{"fragment": "SiHC(CH3)(NCH3)2", "formula": "SiC4H10N2", "face": "Co(0001)", "about": "Part of a network of reactions for the thermal atomic layer deposition of Co on itself. The slab was cut from the crystal at rev-vdW-DF2's lattice (a = 2.478, c = 4.003 Å), and is 6.0 Å thick, with its lowest 50% of atoms held. It's a magnet in rev-vdW-DF2, with up to 1.7 μB on an atom, and the learned potentials that proposed its structures take no spin. In rev-vdW-DF2's tests of this slab with Cl, CO and an adatom, a finer k-mesh than the energies' moved an energy of adsorption by up to 0.02 eV (1.2%), a wider cell (where the site was the same) by 0.01 eV (0.7%), and more held layers by 0.02 eV (0.9%), where the percentages are of those energies' mean size. r²SCAN+rVV10 makes the clean slab a stronger magnet than rev-vdW-DF2 does (1.80 μB an atom against 1.67), and can stand apart on it: counted from CH₄ and H₂, it puts a C atom 0.67 eV higher, against at most 0.13 on the pure metals without spin.", "method": "Plane-wave PAW DFT. rev-vdW-DF2 made the structures and vibrations, from starts that learned potentials proposed, and r²SCAN+rVV10, optB88-vdW and RPBE are single points on those structures. optB88-vdW is close kin to rev-vdW-DF2, so their agreement shows little, and RPBE has no dispersion, so it binds large fragments too weakly. A star marks what is adsorbed. Each fragment is alone in its cell on a clean face, where a film that grows is crowded and rough. Energies are electronic, with no zero-point energy unless they say so. The slab is Co64, with its lowest 32 atoms held, in a cell of 0.85 nm² by 22.5 Å, with a dipole correction. Its k-mesh is 2×2 shifted for structures and 3×3 shifted for energies, which are extrapolated from a Gaussian smearing of 0.2 eV. Each energy had a search for lower electronic states. rev-vdW-DF2's also tested for a magnet, and the other methods have spin only where it found one. Free molecules and solids were relaxed in rev-vdW-DF2 too, in cells and meshes of their own, and each method has one cutoff for them and the slab. Atoms count as bonded within 1.22 times the sum of their covalent radii plus 0.1 Å, and hollows of different stacking aren't told apart. Wavenumbers are with the slab held still, so by the reduced mass the stretch of a bond to one of its atoms is too low, by up to about half where that atom is much the lighter.", "search": "The learned potential PET-MAD relaxed 112 starts, which were made by docking it at random sites. It then tried 96 changes to the lowest. Another learned potential relaxed 144 more starts. DFT relaxed 3 of the proposed structures.", "known_errors": ["Against 9 binding energies of H, O and small molecules on Ru, Rh and Ir, derived from measurements, the mean absolute error was 0.33 eV (29% of the mean size) in rev-vdW-DF2, 0.49 (43%) in r²SCAN+rVV10, 0.33 (29%) in optB88-vdW and 0.29 (25%) in RPBE. In rev-vdW-DF2, all of them were too strong. RPBE's error is mostly that of NH₃ and two alkanes, which it binds too weakly or not at all. In rev-vdW-DF2, 7 differences between them of over 0.2 eV (0.61 on average) were 25% off, and 100% had the right sign. So rev-vdW-DF2 missed our pass mark (0.2 eV and 25%, with differences under 50% off and 85% right in sign). Trends between faces are barely tested. No measured case had a halogen, a precursor or a large ligand, or was on Mo or a compound.", "A random 75 early fragments were searched again, about three times as hard and from another seed. In rev-vdW-DF2 that found a state over 0.1 eV lower (3% of a mean formation energy) in 6 of them, by at most 0.8 eV. The larger ones among them had had about 50 to 65 starts on PET-MAD, where later ones have 112."], "first_starts_that_became_something_else_on_PET-MAD": {"Me-amd* + SiH*": 18, "SiN(C(CH3)(NCH3))(CH3)* + H*": 17, "cyclo[C(CH3)(NCH3)N(CH3)Si]* + H*": 14, "Me-amd* + H* + Si*": 13, "others": 37}, "formation_energy_eV": {"reaction": "4 CH4(g) + 2 NH3(g) + SiH4(g) → SiHC(CH3)(NCH3)2* + 8 H2(g)", "rev-vdW-DF2": 3.77, "r²SCAN+rVV10": 4.42, "optB88-vdW": 3.84, "RPBE": 6.83, "range": "3.06 eV, 65% of their mean size (0.65 eV without RPBE)", "signs": "agree"}, "in_rev-vdW-DF2": {"bonded": "N to 2 Co (×2); Si to 3 Co; H to 1 Co", "bonds_to_the_slab_Å": {"N5–Co(s)": [1.97, 2.03], "Si11–Co(s)": [2.25, 2.25, 2.32], "H12–Co(s)": [1.67], "N13–Co(s)": [1.97, 2.02]}, "own_bonds_Å": {"C1–N5": 1.48, "N5–C6": 1.51, "C6–C7": 1.53, "C6–Si11": 2.09, "Si11–H12": 1.68, "C6–N13": 1.49, "N13–C14": 1.47}, "bader_charge_e": -0.63, "bader_charges_e": {"C1": 0.3, "N5": -0.95, "C6": 0.11, "C7": 0.01, "Si11": 0.97, "N13": -0.96, "C14": 0.3}, "work_function_eV": {"clean": 5.21, "with_it": 3.83}, "d_band_centre_of_the_bonded_atoms_when_clean_eV": -1.39, "moment_of_the_cell_μB": {"clean": 106.89, "with_it": 104.84}, "largest_move_of_a_slab_atom_Å": 0.34, "wavenumbers_cm-1": "96 101 125 145 187 214 228 242 265 276 295 324 343 357 366 380 456 476 521 638 714 750 853 970 987 1022 1046 1052 1060 1080 1105 1147 1345 1371 1384 1395 1397 1407 1415 1424 1438 1449 2867 2883 2929 2939 2945 2956 2958 3006 3012", "structure_Å": "C1 0.00 0.00 2.76; H2 0.63 -0.46 3.54; H3 -0.75 0.66 3.23; H4 -0.54 -0.81 2.25; N5 0.83 0.71 1.76; C6 1.49 1.95 2.31; C7 1.66 1.96 3.84; H8 2.32 1.12 4.13; H9 0.72 1.86 4.40; H10 2.15 2.89 4.15; Si11 3.45 2.32 1.68; H12 3.39 3.99 1.73; N13 0.63 3.02 1.75; C14 -0.22 3.73 2.73; H15 -0.89 4.42 2.19; H16 0.40 4.34 3.41; H17 -0.84 3.04 3.32; Co(s) 1.19 -0.32 0.12; Co(s) -0.14 1.80 0.34; Co(s) 2.36 1.74 -0.21; Co(s) 4.89 1.74 0.05; Co(s) 3.60 3.99 0.08; Co(s) 1.12 3.92 0.07"}, "doubts": ["Some of these results are doubtful; see the notes after them."], "notes_on_the_results": {"doubts": ["It changes the cell's moment by -2.0 μB in rev-vdW-DF2, but by -0.0 in r²SCAN+rVV10, so their magnetic states may differ.", "In DFT 2 of its 3 starts didn't stay whole, and the lowest of those became Me-amd* + H* + Si*, so this minimum may be a high and short-lived one, whose energy is no guide to how strongly the face binds it."]}, "run_times": ["a search for a fragment's poses with the learned potential PET-MAD (81 atoms): 1,277 s on 16 vCPUs (Intel Xeon).", "relaxations with a learned potential, and not DFT (81 atoms): 31 s on one shared H100.", "rev-vdW-DF2 relaxation of a slab, 4 runs (64 to 81 atoms): 82 to 622 s each on 16 vCPUs (AMD EPYC, Intel Xeon).", "rev-vdW-DF2 single point on a slab, with a search for lower electronic states, 3 runs (64 to 81 atoms): 138 to 294 s each on 16 vCPUs (AMD EPYC, Intel Xeon).", "r²SCAN+rVV10 single point on a slab, with a search for lower electronic states, 2 runs (64 to 81 atoms): 241 to 350 s each on 16 vCPUs (AMD EPYC).", "optB88-vdW single point on a slab, with a search for lower electronic states, 2 runs (64 to 81 atoms): 277 to 320 s each on 16 vCPUs (Intel Xeon).", "RPBE single point on a slab, with a search for lower electronic states, 2 runs (64 to 81 atoms): 124 to 149 s each on 16 vCPUs (AMD EPYC).", "rev-vdW-DF2 force constants of an adsorbate by finite differences in the DFT code, 3 runs (81 atoms): 752 to 1,276 s each on 16 vCPUs (AMD EPYC, Intel Xeon)."]}